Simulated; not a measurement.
{"formula": "VW4Cr5", "space_group": "P4/mmm", "property": "magnetic ground state among collinear orders", "method": {"name": "r²SCAN", "program": "dft", "known_error": "On metals of V to Ni other than oxides and halides in our tests, it told rightly whether a magnet has a net moment or is an antiferromagnet in 82 of 96, made strong magnets' net moments 14% too large on average, and gave moments to 13 of 22 that have no magnetic order. Its competing phases and elements may have used any of our builds. Put on one zero, their energies agreed within 0.13 meV per atom in nine of ten, but about one magnetic run in fifty ended in another state."}, "notes": ["The moments are spins alone, and a site's is that within a sphere whose radius is about 0.4 of its atom's shortest bond.", "A label such as W1 counts that element's sites, in the structure's order.", "The values with spin–orbit coupling rest on a further run, with no atom moved and the spins started along c. All the others leave it out.", "Moments that are too large can reverse the polarisation's sign, as they do in iron.", "r²SCAN puts the magnetic metals Cr, Fe and Co too low in energy beside many of their compounds, so one that has been made can seem unstable, most of all where that element is among its competing phases.", "In our tests r²SCAN made most magnetic metals' net moments too large, a few by over half. A weak moment can be several times too large, and even a large one may not be real."], "caution": "Some of these results are doubtful; see the notes after them.", "values": {"magnetic_order": "ferrimagnetic", "kind_of_order_is_decided_in_this_method": true, "net_moment_μB_per_formula_unit": 1.04, "magnetisation_T": 0.09, "site_moments_μB": {"V": -1.09, "W1": -0.31, "W2": -0.16, "Cr1": 0.32, "Cr2": 1.14, "Cr3": 0.4}, "spin_polarisation_at_fermi_level_percent": -25, "with_spin_orbit": {"sizes_of_spin_moments_μB": {"V": 1.1, "W": {"from": 0.15, "to": 0.3}, "Cr": {"from": 0.29, "to": 1.14}}, "net_spin_moment_μB_per_formula_unit": 0.98}, "without_it_on_the_same_k_points": {"sizes_of_spin_moments_μB": {"V": 1.1, "W": {"from": 0.15, "to": 0.31}, "Cr": {"from": 0.29, "to": 1.14}}, "net_spin_moment_μB_per_formula_unit": 1.0}, "list_of_orders": [{"order": "the ground state's order (spins opposed in all of the Cr2–V pairs at 2.57 Å)", "energy_meV_per_magnetic_atom": 0}, {"order": "no moments", "energy_meV_per_magnetic_atom": 44}]}, "structure": {"cell": {"a": 3.001, "c": 14.973}, "sites": [["V", "1a", 0, 0, 0], ["W", "2g", 0, 0, 0.1977], ["W", "2g", 0, 0, 0.3993], ["Cr", "1d", 0.5, 0.5, 0.5], ["Cr", "2h", 0.5, 0.5, 0.0972], ["Cr", "2h", 0.5, 0.5, 0.2986]], "relaxed_in": "r²SCAN", "starting_structure": "a calculated one from the Alexandria database"}, "ground_state": {"method": "r²SCAN", "program": "dft", "energy_above_hull_meV_per_atom": 147}, "notes_on_the_results": {"notes": ["By their coarse meshes of k-points, the list's energies can be several meV off.", "The polarisation is averaged over about 0.1 eV, and is negative since it favours the minority spin.", "Spins are opposed in all of the Cr2–V pairs at 2.57 Å and in none of the Cr2–Cr2 pairs at 2.91 Å.", "This is the lowest state found from 42 collinear starts. The list's distances and energies, per magnetic atom, are from rougher runs with fewer k-points, on the structure relaxed from parallel spins. Some spins of a parallel start turned over by themselves, so there is no relaxed parallel state to compare with. The atoms that count as magnetic here are all of the V and 2/5 of the Cr."]}}